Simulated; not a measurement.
{"formula": "RaCe2Mn2O7", "space_group": "I4/mmm", "property": "relaxed structure and formation energy", "method": {"name": "r²SCAN+U (U = 1 eV on Ce and 1.7 eV on Mn)", "program": "dft", "known_error": "On oxides and halides of Ce and uranium in our tests, it missed measured formation enthalpies by 0.04 eV per atom on average."}, "notes": ["DFT took every step of the relaxation. No distortion of lower symmetry was looked for, except any that an order of spins or orbitals brings, so the crystal may be unstable against one.", "The values with spin–orbit coupling rest on a further run, with no atom moved and the spins started along c. All the others leave it out.", "The hull is built from a list of measured and predicted phases of these elements, in the same method. Most of those were relaxed by a learned potential and then loosely by DFT, which in a few left the potential's cell as it was.", "The energies of the metals with a U, and of O₂, F₂ and Cl₂, each have a shift that is fitted to measured formation enthalpies.", "The states at the Fermi level are averaged over about 0.1 eV.", "A label such as O1 counts that element's sites, in the structure's order.", "The formation energy is relative to bcc Ra, Ce's fitted energy, Mn's fitted energy and O₂'s fitted energy.", "Our list of phases has no other structure of this formula, so none was compared.", "Nearly all the compounds of Ra from which the hull is built are copies of like elements' compounds, so a missing competing phase is likelier than usual.", "Radium has no stable isotope, so this crystal is radioactive.", "The formation energy isn't corrected for spin–orbit coupling.", "r²SCAN+U can choose the wrong magnetic order, or give one to a crystal that really has none."], "caution": "Some of these results are doubtful; see the notes after them.", "structure": {"cell": {"a": 3.971, "c": 20.673}, "sites": [["Ra", "2a", 0, 0, 0], ["Ce", "4e", 0, 0, 0.1826], ["Mn", "4e", 0, 0, 0.3993], ["O", "2b", 0, 0, 0.5], ["O", "4e", 0, 0, 0.291], ["O", "8g", 0, 0.5, 0.1106]], "relaxed_in": "r²SCAN+U (U = 1 eV on Ce and 1.7 eV on Mn)", "before_relaxation": {"source": "a guess, made by putting other elements into another crystal's structure, with its cell estimated from like compounds, by learned potentials and a fit to DFT's volumes", "space_group": "I4/mmm", "cell": {"a": 3.935, "c": 20.593}, "sites": [["Ra", "2a", 0, 0, 0], ["Ce", "4e", 0, 0, 0.1824], ["Mn", "4e", 0, 0, 0.4013], ["O", "2b", 0, 0, 0.5], ["O", "4e", 0, 0, 0.2919], ["O", "8g", 0, 0.5, 0.1081]]}}, "values": {"formation_energy_eV_per_atom": -2.963, "energy_above_hull_meV_per_atom": 67, "band_gap_eV": 0.0, "states_at_fermi_level_per_eV_per_atom": 0.27, "unenhanced_sommerfeld_coefficient_mJ_per_K2_per_mol_of_atoms": 0.64, "density_g_per_cm3": 7.42, "volume_Å3_per_atom": 13.58, "magnetic_order": "ferromagnetic", "kind_of_order_is_decided_in_this_method": false, "net_moment_μB_per_formula_unit": 10.0, "band_gap_with_spin_orbit_eV": 0.0, "states_at_fermi_level_with_spin_orbit_per_eV_per_atom": 0.28, "dimensions_of_bonding": 3, "is_polar": false, "nearest_neighbours_Å": {"Mn–O": 2.0, "Ce–O": 2.24, "Ra–O": 2.81}, "neighbours": {"Ra": "12 O (4 at 2.81 and 8 at 3.03 Å) [RaO₁₂ cuboctahedron]", "Ce": "9 O (1 at 2.24, 4 at 2.48 and 4 at 2.86 Å)", "Mn": "6 O (4 at 2.00, 1 at 2.08 and 1 at 2.24 Å) [MnO₆ octahedron, uneven bonds, angles 84 to 96°]", "O1": "2 Mn at 2.08 Å (180° apart) and 4 Ra at 2.81 Å", "O2": "1 Mn at 2.24 Å and 5 Ce (1 at 2.24 and 4 at 2.86 Å)", "O3": "2 Mn at 2.00 Å (168° apart), 2 Ce at 2.48 Å and 2 Ra at 3.03 Å"}, "shortest_distances_of_other_pairs_Å": {"Ce–Mn": 3.28, "Ra–Mn": 3.5, "Ra–Ce": 3.77, "Ce–Ce": 3.96, "Ra–Ra": 3.97, "Mn–Mn": 3.97}, "lowest_mixture_of_other_formulas": [{"formula": "RaCeMn2O5", "space_group": "P4/mmm", "share_of_atoms": 0.75, "formation_energy_eV_per_atom": -2.783, "structure_is_by_analogy": true}, {"formula": "CeO2", "space_group": "Fm-3m", "share_of_atoms": 0.25, "formation_energy_eV_per_atom": -3.768, "structure_is_from": "the Materials Project"}], "energy_above_that_mixture_meV_per_atom": 67, "lower_form_from_the_search_of_magnetic_orders": {"space_group": "C2", "cell": {"a": 20.924, "b": 5.66, "c": 5.634, "beta": 90.12}, "sites": [["Ra", "2a", 0, 0, 0], ["Ra", "2b", 0, 0.4835, 0.5], ["Ce", "4c", 0.1826, 0.4699, 0.4798], ["Ce", "4c", 0.1839, 0.0173, 0.0212], ["Mn", "4c", 0.0996, 0.4999, 0.996], ["Mn", "4c", 0.101, 0.9864, 0.5031], ["O", "2a", 0, 0.511, 0], ["O", "2b", 0, 0.9708, 0.5], ["O", "4c", 0.103, 0.2341, 0.2572], ["O", "4c", 0.1131, 0.237, 0.7444], ["O", "4c", 0.1179, 0.7484, 0.255], ["O", "4c", 0.1228, 0.7499, 0.7423], ["O", "4c", 0.213, 0.4322, 0.0515], ["O", "4c", 0.2176, 0.0654, 0.4417]]}}, "notes_on_the_results": {"notes": ["Through its 12 O, Ra shares faces with 4 Ra, 2 Ce and 8 Mn, and corners with 4 Ra and 8 Ce. Through its 9 O, Ce shares faces with 1 Ra, 4 Ce and 4 Mn, edges with 4 Ce, and corners with 4 Ra, 4 Ce and 1 Mn. Through its 6 O, Mn shares faces with 4 Ra and 4 Ce, and corners with 1 Ce and 5 Mn (Mn–O–Mn 168 to 180°).", "The search of magnetic orders also led to another form, with space group C2 and 13.90 Å³ per atom, which is 15 meV per atom lower, and which the energy above the hull doesn't count. That form is ferromagnetic, with moments of up to 3.93 μB within atomic spheres.", "Neighbours in that form: Ra1 and Ra2 have 12 O at 2.76 to 3.27 Å [RaO₁₂ cuboctahedron]. Ce1 and Ce2 have 7 O at 2.20 to 2.53 Å [more O from 3.29 Å]. Mn1 has 6 O (5 at 2.06 to 2.11 and 1 at 2.42 Å) [MnO₆ octahedron, uneven bonds, angles 76 to 103°]. Mn2 has 6 O (5 at 1.95 to 2.12 and 1 at 2.50 Å) [MnO₆ octahedron, uneven bonds, angles 76 to 102°]. O1 and O2 have 2 Mn at 2.09 to 2.12 Å (175 to 177° apart) and 4 Ra at 2.76 to 2.90 Å. O3, O4 and O5 have 2 Mn at 1.97 to 2.11 Å (159 to 177° apart), 2 Ce at 2.43 to 2.48 Å and 2 Ra at 2.91 to 3.20 Å. O6 has 2 Mn at 1.95 and 2.07 Å (153° apart), 2 Ce at 2.51 and 2.53 Å and 2 Ra at 3.27 Å. O7 has 3 Ce (1 at 2.25, 1 at 2.43 and 1 at 2.51 Å) and 1 Mn at 2.42 Å. O8 has 3 Ce (1 at 2.20, 1 at 2.41 and 1 at 2.48 Å) and 1 Mn at 2.50 Å. The shortest Ce–Mn distance is 3.23 Å, Ra–Mn 3.48 Å, Ce–Ce 3.64 Å, Ra–Ce 3.82 Å, Mn–Mn 3.91 Å and Ra–Ra 3.93 Å.", "The other values and the later notes are of the crystal, and not of that form.", "The relaxed crystal is itself among the listed phases, one built by analogy with a form of BaNd₂Mn₂O₇.", "An order of the f orbitals shifts atoms by up to 0.07 Å, which is averaged out in the structure that is given. Before that averaging, Ce has 9 O at 2.24 to 2.98 Å.", "Occupations of the f and d shells' natural orbitals, out of 1 for each spin, with U = 1 eV on Ce and 1.7 eV on Mn: Ce, majority 0.85, 0.03 × 3, 0.02 × 2, 0.01 and minority 0.03, 0.02 × 3, 0.01 × 3; Mn, majority 0.99 × 3, 0.87, 0.74 and minority 0.18, 0.15, 0.07, 0.06 × 2.", "The electrons with a U may settle in several states, and this is the lowest that a search found in this cell. The orbitals with a U have less symmetry than the starting structure, and the atoms were free to follow. The moment on Ce is the spin alone, without the orbital moment, which opposes the spin and is usually larger.", "The crystal comes out as a metal with its U, which suits insulators: a U favours moments, and an order of charges or orbitals that would open a gap can be missed."]}, "run_times": {"relaxation_and_ground_state": ["r²SCAN+U single point, 19 runs (spin-polarised): from 44 s (12 atoms, 40 k-points, light settings) to 10 min (24 atoms, 32 k-points) on 4 vCPUs (Intel Xeon), summing to 74 min.", "r²SCAN+U single point, 15 runs (spin-polarised): from 73 s (24 atoms, 64 k-points, light settings) to 16 min (24 atoms, 280 k-points) on 16 vCPUs, summing to 69 min.", "r²SCAN+U single point (24 atoms, 280 k-points, spin-polarised): 29 min on 32 vCPUs (Intel Xeon).", "r²SCAN+U search for the lowest filling of the orbitals, 5 runs (spin-polarised, light settings): from 35 s (12 atoms, 25 k-points) to 55 min (24 atoms, 15 k-points) on 4 vCPUs (Intel Xeon), summing to 71 min.", "r²SCAN+U relaxation, 14 runs (spin-polarised): from 4.6 min (12 atoms, 540 k-points, 2 steps) to 3.9 h (24 atoms, 128 k-points, 30 steps) on 16 vCPUs (Intel Xeon), summing to 11 h.", "r²SCAN+U relaxation, unconverged (24 atoms, 189 k-points, spin-polarised, 30 steps): 86 min on 16 vCPUs (Intel Xeon).", "r²SCAN+U relaxation, stopped by an error (24 atoms, 189 k-points, spin-polarised, 30 steps): 1.9 h on 16 vCPUs (Intel Xeon).", "r²SCAN+U relaxation, with its SCF unconverged (24 atoms, 128 k-points, spin-polarised, 9 steps): 38 min on 16 vCPUs (Intel Xeon).", "r²SCAN+U single point, with its SCF unconverged (24 atoms, 280 k-points, spin-polarised): 19 min on 16 vCPUs (Intel Xeon).", "r²SCAN+U single point, with its SCF unconverged (24 atoms, 32 k-points, spin-polarised): 11 min on 4 vCPUs (Intel Xeon).", "r²SCAN+U single point with band energies, 2 runs (12 atoms, 540 k-points, spin-polarised): 2.8 min (bands at 18 k-points) and 3.5 min (bands at 253 k-points) on 16 vCPUs (Intel Xeon).", "r²SCAN+U single point with density of states (12 atoms, 135 k-points, 1,080-point k-mesh for the density of states, spin-polarised): 74 s on 16 vCPUs (Intel Xeon).", "r²SCAN+U+SOC single point with density of states (12 atoms, 135 k-points, 1,080-point k-mesh for the density of states): 10 min on 16 vCPUs (Intel Xeon).", "Together these used 293 vCPU-hours."]}}